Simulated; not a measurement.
{"formula": "PbZrO3", "space_group": "R-3", "property": "one free layer's structure and bands, and the energy to peel it off the crystal", "method": {"name": "r²SCAN+rVV10, with HSE06 for the gap that is marked so", "program": "dft", "known_error": "In our tests its exfoliation energies lay within the wide scatter of measurements for three crystals and 35% under the one measurement for a fourth, the gaps of 11 monolayers were on average a fifth narrower than tunnelling spectra give on a substrate (which itself narrows them), and the ionisation energies of three dichalcogenides were within 0.15 eV of the usual values on a substrate, so that with the narrow gaps their affinities came out 0.4 to 0.6 eV too large, while wide-gap BN's ionisation energy was 1.5 eV too small. Those tests were all without HSE06."}, "notes": ["The layer's other figures leave out spin–orbit coupling.", "The layer was relaxed with about 14 Å of vacuum between its images, keeping its symmetry, and wasn't tested for distortions or unstable vibrations. Its cell is converged to about 0.3% by its stress, with any steps made between relaxations in fixed cells.", "The space group and the ground state are the bulk crystal's, as are the sizes of the errors in the later notes, though their warnings about the method hold for the layer too.", "The remaining notes are on the crystal's structure and ground state.", "The gap in r²SCAN+rVV10 is typically 20 to 30% too narrow, by our tests.", "With spin–orbit coupling a gap in r²SCAN+rVV10 is usually too narrow, so it needn't be nearer the real one than the gap without."], "caution": "Some of these results are doubtful; see the notes after them.", "values": {"exfoliation_energy_meV_per_Å2": 20.0, "exfoliation_energy_meV_per_atom": 54, "layer_band_gap_eV": 4.2, "layer_gap_is_direct": false, "layer_least_direct_gap_eV": 4.57, "layer_valence_top_at": "Γ", "layer_conduction_bottom_at": "K", "layer_band_gap_hse06_eV": 4.85, "layer_band_gap_with_spin_orbit_eV": 3.8, "layer_ionisation_energy_eV": 5.35, "layer_electron_affinity_eV": 1.15, "layer_magnetic_order": "none", "layer_thickness_between_outermost_nuclei_Å": 4.46, "layer_strain_when_freed_percent": -1.0, "layer_spacing_in_the_crystal_Å": 6.13, "shortest_contact_between_layers_Å": 3.31}, "structure": {"free_layer": {"layer_group_in_its_standard_setting": "p-31m", "cell": {"a": 5.504, "b": 5.504, "gamma": 120.0}, "columns": ["element", "x", "y", "height_Å"], "atoms": [["Pb", 0.0, 0.0, -2.229], ["Pb", 0.0, 0.0, 2.229], ["Zr", 0.3333, 0.6667, 0.0], ["Zr", 0.6667, 0.3333, 0.0], ["O", 0.0, 0.3548, -1.112], ["O", 0.3548, 0.0, -1.112], ["O", 0.6452, 0.6452, -1.112], ["O", 0.0, 0.6452, 1.112], ["O", 0.3548, 0.3548, 1.112], ["O", 0.6452, 0.0, 1.112]], "relaxed_in": "r²SCAN+rVV10"}, "bulk_crystal": {"cell": {"a": 5.561, "c": 18.403}, "sites": [["Pb", "6c", 0, 0, 0.1203], ["Zr", "6c", 0, 0, 0.3367], ["O", "18f", 0.0042, 0.3652, 0.939]], "relaxed_in": "r²SCAN+rVV10", "starting_structure": "a calculated one from the Alexandria database"}}, "ground_state": {"method": "r²SCAN+rVV10", "program": "dft", "energy_above_hull_meV_per_atom": 89, "magnetic_order": "none"}, "notes_on_the_results": {"notes": ["Where the edges lie is less sure than the gap, since other valleys may come close.", "In HSE06, by the DFT code, at the same positions and without spin–orbit coupling, the layer's gap is 4.85 eV, direct or nearly so. The crystal's gap in HSE06 is 3.87 eV.", "In the DFT code's r²SCAN+rVV10, the layer's gap is 3.80 eV with spin–orbit coupling and 4.20 eV without.", "The shortest contact between the crystal's layers is Pb–O, which may be partly a chemical bond, unlike those in the van der Waals crystals of our tests.", "The remaining notes are on the crystal's structure and ground state.", "Another structure of this formula, a measured one (COD 2003071) in space group Pbam, lies 63 meV per atom below the crystal."]}, "run_times": {"this_property": ["r²SCAN+rVV10 single point, 8 runs (10 atoms): from 8 s (16 k-points, cell with vacuum) to 14 s (80 k-points) on 4 vCPUs (AMD EPYC), summing to 92 s.", "r²SCAN+rVV10 relaxation in a fixed cell, 3 runs (10 atoms, 16 k-points, cell with vacuum): from 16 s (5 steps) to 18 s (6 steps) on 4 vCPUs (AMD EPYC), summing to 51 s.", "r²SCAN+rVV10 single point with band energies, 2 runs (10 atoms, 16 k-points, bands at 38 k-points, cell with vacuum): 8 to 9 s each on 16 vCPUs (AMD EPYC).", "r²SCAN+rVV10 single point with band energies, 2 runs (10 atoms, 16 k-points, bands at 28 k-points, cell with vacuum): 15 to 19 s each on 4 vCPUs (AMD EPYC).", "HSE06 single point with band energies, 2 runs (10 atoms): 14 s (36 k-points, bands at 4 k-points) and 28 s (16 k-points, bands at 5 k-points, cell with vacuum) on 16 vCPUs (AMD EPYC).", "r²SCAN+rVV10+SOC single point with band energies, 2 runs (10 atoms, 12 k-points, cell with vacuum): 11 s (bands at 11 k-points) and 11 s (with a search for the band edges over many further k-points) on 16 vCPUs (AMD EPYC).", "Together these used 33 vCPU-minutes."]}}